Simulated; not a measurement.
{"material": "amorphous N₃₈Si₃₆B₂₆ at 2.853 g/cm³", "family": "covalent amorphous films", "design": {"base": "B", "second": "Si", "second_percent": 36, "third": "N", "third_percent": 38, "fourth": null, "fourth_percent": 0, "packing": 100}, "nominal_atomic_percent": {"B": 26.0, "N": 38.0, "Si": 36.0}, "method": "One cell of this glass, which learned potentials quenched from the melt and DFT then relaxed. One cell's values scatter about the glass's. Springs hindered gas molecules from forming while it was hot, and where there is Si they also hinder any O from bonding to C or H. The density is an input. So fast a quench leaves far more dangling bonds than a real film has, and the composition may really crystallise or unmix. VASP then calculated the cells in r²SCAN+rVV10 at one k-point, without spin. A cell counts as relaxed if no force is over 0.15 eV/Å. A learned potential proposes how the ions follow a strain or a field, and directions in which it slides are pinned. That can leave one cell's modulus a fifth too high. The moduli are Voigt's averages, an upper bound. Neighbours are counted within 0.4 Å of the sum of their covalent radii but not across four-membered rings, and their means are over the atoms other than hydrogen. The mean bond length averages each kind of bond's median, and leaves out bonds to hydrogen. The formation energy is from the elements' crystals and molecules, whose runs had their own cutoff and k-meshes, with no correction. The electrons' responses are plain r²SCAN's. The spectrum is of independent electrons on a finer mesh, with the empty bands raised by HSE06's shift. The index is at 633 nm, from ε∞ in a finite field, with that spectrum's dispersion. A defect's absorption can pull a cell's index below √ε∞.", "check_against_measurements": {"summary": "Against measurements on deposited films, at their measured densities, this method's mean error, and its root-mean-square error in a change, were: Young's modulus 15% high and 31% (9 cases, and 4 with no value); index 31% high and 76% (10 cases, and 7 with no value); dielectric constant κ 4% low and 23% (13 cases, and 1 with no value). Over amorphous materials of all sorts, they were 1% high and 2% for 50 bond lengths, and 1% high and 13% for 53 coordination numbers. The index did no better than predicting no change. No formation energy or thermal conductivity was compared.", "properties": {"Young's modulus": {"bar": "missed, with an error in a change of 31%, against a bar of 22% and 143% for predicting no change", "least_change_taken_as_resolved": "37%"}, "dielectric constant κ": {"bar": "missed, with an error in a change of 23%, against a bar of 15% and 40% for predicting no change", "least_change_taken_as_resolved": "27%"}, "mean bond length": {"bar": "missed, with an error in a change of 2.7% among films, against a bar of 2% and 22% for predicting no change", "least_change_taken_as_resolved": "4%"}, "mean coordination number": {"bar": "missed, with an error in a change of 13% (15% among films), against a bar of 10% and 69% for predicting no change", "least_change_taken_as_resolved": "17%"}}, "failed": {"refractive index": "an error in a change of 76%, against a bar of 3.5% and 18% for predicting no change"}}, "doubts": ["Its gap in r²SCAN is under 0.25 eV on the spectrum's finer mesh, and defect levels often inflate such a cell's ε∞, which here is 9.1."], "atoms_in_the_cell": {"B": 26, "N": 38, "Si": 36}, "density_g_per_cm3": 2.853, "youngs_modulus_gpa": 229.868, "mean_coordination": 3.54, "mean_bond_length_angstrom": 1.786, "formation_energy_ev_per_atom": -0.527, "pressure_gpa": 6.951, "bulk_modulus_gpa": 158.396, "shear_modulus_gpa": 91.353, "electronic_dielectric_constant": 9.118, "hse06_gap_between_levels_at_gamma_ev": 0.871, "failures": [], "structure_from_the_learned_potential": {"cubic_cell_side_angstrom": 10.202, "positions_angstrom": {"B": [[4.75, 3.293, 3.534], [1.894, 7.878, 9.606], [3.708, 4.674, 9.696], [6.619, 4.214, 7.715], [5.101, 6.63, 9.02], [7.776, 5.531, 2.303], [1.219, 4.583, 9.159], [6.59, 9.397, 9.097], [7.681, 9.331, 1.252], [5.589, 5.29, 0.982], [6.304, 1.673, 7.962], [5.92, 3.288, 9.803], [9.703, 1.415, 8.19], [1.05, 9.478, 7.854], [5.253, 4.607, 5.602], [0.081, 1.188, 0.619], [9.095, 3.268, 6.504], [4.202, 2.373, 7.853], [0.925, 1.538, 4.884], [9.716, 7.792, 8.91], [4.087, 1.331, 6.435], [1.061, 4.601, 2.719], [9.043, 3.961, 8.751], [8.438, 5.971, 7.802], [7.251, 3.391, 1.668], [8.986, 9.436, 7.011]], "N": [[5.956, 6.328, 10.112], [7.833, 2.767, 2.854], [1.462, 1.527, 0.298], [1.499, 5.218, 7.862], [1.955, 9.262, 9.028], [9.351, 1.11, 9.709], [5.791, 4.052, 4.39], [8.585, 6.884, 8.952], [3.82, 4.789, 5.687], [1.686, 9.279, 6.406], [8.377, 6.531, 1.33], [3.968, 5.776, 8.827], [6.43, 0.702, 9.135], [9.926, 8.767, 7.914], [7.508, 0.511, 1.447], [1.577, 4.79, 4.14], [7.824, 4.656, 8.347], [6.758, 4.733, 1.752], [2.367, 4.199, 9.938], [8.785, 0.609, 7.208], [10.014, 1.036, 2.062], [10.029, 4.523, 9.694], [7.249, 8.774, 0.008], [9.362, 2.839, 7.889], [8.158, 5.378, 3.707], [0.617, 5.718, 1.951], [8.068, 0.019, 4.017], [5.784, 3.012, 8.335], [1.223, 3.286, 2.231], [4.885, 4.106, 0.257], [1.052, 0.932, 7.844], [3.717, 1.5, 9.042], [9.974, 4.227, 5.925], [0.46, 7.401, 9.914], [6.121, 5.017, 6.675], [8.005, 2.897, 5.677], [1.78, 8.209, 2.238], [7.13, 2.885, 0.307]], "Si": [[6.943, 6.578, 6.548], [2.59, 6.615, 8.193], [0.539, 7.239, 2.822], [2.334, 9.109, 3.552], [5.68, 8.188, 7.799], [1.147, 3.407, 5.363], [2.544, 7.67, 6.144], [7.498, 3.775, 4.241], [8.43, 1.121, 2.749], [3.388, 4.715, 3.978], [4.542, 1.554, 4.436], [3.29, 0.715, 2.727], [2.232, 2.927, 0.908], [2.174, 0.734, 9.195], [4.854, 9.668, 6.292], [7.433, 1.411, 6.42], [0.645, 9.729, 4.947], [2.108, 0.915, 6.352], [6.459, 0.26, 4.754], [1.01, 6.449, 4.909], [1.153, 1.695, 2.981], [4.272, 6.18, 2.313], [8.635, 8.038, 2.442], [4.124, 8.251, 4.691], [2.986, 7.712, 1.094], [2.944, 3.818, 6.852], [9.963, 5.985, 0.458], [4.433, 2.803, 1.594], [7.557, 6.964, 4.307], [0.007, 5.659, 6.827], [7.738, 1.32, 10.177], [8.698, 8.908, 5.072], [7.437, 7.079, 10.145], [4.538, 9.404, 1.455], [4.852, 0.997, 0.067], [5.659, 7.894, 3.095]]}}, "structure_relaxed_by_dft": {"cubic_cell_side_angstrom": 10.202, "positions_angstrom": {"B": [[4.75, 3.322, 3.533], [1.883, 7.837, 9.608], [3.731, 4.676, 9.675], [6.612, 4.218, 7.715], [5.103, 6.639, 9.021], [7.741, 5.578, 2.345], [1.231, 4.563, 9.157], [6.62, 9.405, 9.083], [7.663, 9.38, 1.259], [5.607, 5.272, 0.97], [6.258, 1.665, 7.937], [5.962, 3.318, 9.78], [9.72, 1.402, 8.174], [1.069, 9.45, 7.838], [5.231, 4.665, 5.603], [0.089, 1.179, 0.606], [9.054, 3.281, 6.524], [4.197, 2.394, 7.852], [0.943, 1.494, 4.876], [9.717, 7.814, 8.95], [4.122, 1.324, 6.435], [1.036, 4.576, 2.71], [9.038, 3.945, 8.766], [8.457, 5.966, 7.832], [7.273, 3.415, 1.665], [8.965, 9.414, 7.04]], "N": [[5.93, 6.351, 10.136], [7.854, 2.801, 2.87], [1.473, 1.503, 0.282], [1.557, 5.109, 7.799], [1.985, 9.228, 9.014], [9.362, 1.089, 9.694], [5.767, 4.124, 4.38], [8.591, 6.871, 9.001], [3.791, 4.839, 5.693], [1.701, 9.219, 6.38], [8.331, 6.593, 1.39], [3.974, 5.786, 8.803], [6.419, 0.711, 9.124], [9.927, 8.755, 7.917], [7.502, 0.555, 1.451], [1.557, 4.76, 4.147], [7.823, 4.647, 8.344], [6.783, 4.75, 1.746], [2.383, 4.221, 9.947], [8.789, 0.595, 7.186], [10.028, 1.036, 2.057], [10.046, 4.54, 9.678], [7.231, 8.808, 0.031], [9.355, 2.833, 7.902], [8.13, 5.428, 3.745], [0.552, 5.689, 1.965], [8.05, 0.027, 4.003], [5.779, 3.023, 8.329], [1.26, 3.277, 2.213], [4.909, 4.093, 0.23], [1.076, 0.909, 7.82], [3.72, 1.494, 9.042], [9.954, 4.19, 5.913], [0.435, 7.446, 9.989], [6.108, 5.041, 6.681], [7.95, 2.943, 5.711], [1.787, 8.147, 2.254], [7.154, 2.907, 0.293]], "Si": [[6.963, 6.579, 6.61], [2.561, 6.596, 8.185], [0.52, 7.211, 2.833], [2.372, 9.104, 3.519], [5.706, 8.191, 7.789], [1.119, 3.349, 5.372], [2.546, 7.594, 6.103], [7.48, 3.808, 4.26], [8.449, 1.156, 2.756], [3.37, 4.713, 3.977], [4.564, 1.597, 4.435], [3.309, 0.731, 2.721], [2.259, 2.907, 0.875], [2.187, 0.699, 9.178], [4.904, 9.685, 6.263], [7.431, 1.435, 6.418], [0.695, 9.722, 4.928], [2.158, 0.877, 6.336], [6.456, 0.333, 4.758], [0.977, 6.407, 4.917], [1.19, 1.678, 2.968], [4.252, 6.106, 2.284], [8.643, 8.101, 2.447], [4.136, 8.261, 4.715], [2.979, 7.647, 1.09], [2.903, 3.88, 6.87], [9.916, 6.006, 0.452], [4.458, 2.798, 1.565], [7.515, 6.975, 4.392], [0.011, 5.622, 6.82], [7.75, 1.34, 10.161], [8.727, 8.962, 5.053], [7.415, 7.106, 10.168], [4.511, 9.363, 1.446], [4.852, 0.99, 0.072], [5.595, 7.808, 3.061]]}}, "run_times": ["melt and quenches on learned NEPs in LAMMPS, and an anneal on PET-MAD-S 1.6, 6 runs (100 atoms): 4,914 to 6,397 s each on 4 vCPUs (AMD EPYC).", "r²SCAN+rVV10 relaxation in VASP, 5 runs (100 atoms): 388 to 566 s each on 16 vCPUs (AMD EPYC).", "r²SCAN response to a field in VASP, 3 runs (100 atoms): 1,248 to 1,553 s each on 16 vCPUs (AMD EPYC).", "r²SCAN+rVV10 force constants in VASP, 3 runs (100 atoms): 287 to 764 s each on 16 vCPUs (AMD EPYC, Intel Xeon).", "r²SCAN+rVV10 elastic constants in VASP, 5 runs (100 atoms): 495 to 955 s each on 16 vCPUs (AMD EPYC, Intel Xeon).", "HSE06 levels in VASP, 3 runs (100 atoms): 105 to 119 s each on 16 vCPUs (AMD EPYC).", "r²SCAN optical spectrum in VASP, 3 runs (100 atoms): 202 to 472 s each on 16 vCPUs (AMD EPYC, Intel Xeon)."]}